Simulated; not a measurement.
{"formula": "K3Bi", "space_group": "P6_3/mmc", "property": "infrared spectrum", "method": {"name": "r²SCAN+rVV10, from the harmonic vibrations at Γ and the Born charges, with the response to a field in r²SCAN", "program": "dft", "known_error": "In our tests of r²SCAN on 200 measured infrared and Raman lines of 41 crystals, half of the frequencies were within 1.6% and nine in ten within 7%, soft ones worst, but no intensity was compared with a measurement."}, "notes": ["Only a few kinds of bond are examined in naming a mode's motion, so it may also stretch others.", "The lines are at their harmonic, transverse frequencies. Stability away from Γ wasn't calculated. Intensities are areas, averaged over directions and for a mole of the formula as it's written. A relative one has the largest as 100, and is null where symmetry forbids the line. Brackets give the direction of the field that is absorbed. Only the main shares of the kinetic energy are given.", "The remaining notes are on the crystal's structure and ground state.", "The ground state's two gaps alone don't show whether spin–orbit coupling has inverted the bands.", "Without spin–orbit coupling, the gap in r²SCAN+rVV10 of a compound of Pb, Bi or Po can be far wider than the real one, as it is in PbTe and Bi₂Te₃.", "With spin–orbit coupling a gap in r²SCAN+rVV10 is usually too narrow, unless the bands are inverted, so it needn't be nearer the real one than the gap without."], "caution": "Some of these results are doubtful; see the notes after them.", "values": {"infrared_active_lines": 4, "strongest_line_cm-1": 71, "its_intensity_km_per_mol": 128, "total_intensity_km_per_mol": 255, "highest_polar_longitudinal_frequency_cm-1": 133, "lines": [{"frequency_cm-1": 29, "symmetry": "E2g", "relative_intensity": null, "raman_active": true, "kinetic_energy": "Bi 85%"}, {"frequency_cm-1": 47, "symmetry": "A2u (∥ c)", "relative_intensity": 25, "raman_active": false, "kinetic_energy": "K 84%, Bi 16%"}, {"frequency_cm-1": 48, "symmetry": "B1g", "relative_intensity": null, "raman_active": false, "kinetic_energy": "Bi 55%, K 45%"}, {"frequency_cm-1": 59, "symmetry": "E2u", "relative_intensity": null, "raman_active": false, "kinetic_energy": "K 100%"}, {"frequency_cm-1": 67, "symmetry": "B1g", "relative_intensity": null, "raman_active": false, "kinetic_energy": "K 61%, Bi 39%"}, {"frequency_cm-1": 71, "symmetry": "E1u (⊥ c)", "relative_intensity": 100, "raman_active": false, "kinetic_energy": "K 71%, Bi 29%", "motion": "stretches K–Bi"}, {"frequency_cm-1": 87, "symmetry": "E1g", "relative_intensity": null, "raman_active": true, "kinetic_energy": "K 100%"}, {"frequency_cm-1": 91, "symmetry": "E2g", "relative_intensity": null, "raman_active": true, "kinetic_energy": "K 93%", "motion": "stretches K–Bi"}, {"frequency_cm-1": 95, "symmetry": "B1g", "relative_intensity": null, "raman_active": false, "kinetic_energy": "K 93%", "motion": "stretches K–Bi"}, {"frequency_cm-1": 96, "symmetry": "A2u (∥ c)", "relative_intensity": 47, "raman_active": false, "kinetic_energy": "K 80%, Bi 20%", "motion": "stretches K–Bi"}, {"frequency_cm-1": 125, "symmetry": "A1g", "relative_intensity": null, "raman_active": true, "kinetic_energy": "K 100%", "motion": "stretches K–Bi"}, {"frequency_cm-1": 129, "symmetry": "E2g", "relative_intensity": null, "raman_active": true, "kinetic_energy": "K 93%", "motion": "stretches K–Bi"}, {"frequency_cm-1": 129, "symmetry": "E1u (⊥ c)", "relative_intensity": 27, "raman_active": false, "kinetic_energy": "K 93%", "motion": "stretches K–Bi"}, {"frequency_cm-1": 130, "symmetry": "B2u", "relative_intensity": null, "raman_active": false, "kinetic_energy": "K 100%", "motion": "stretches K–Bi"}]}, "structure": {"cell": {"a": 6.127, "c": 10.858}, "sites": [["K", "2b", 0, 0, 0.25], ["K", "4f", "1/3", "2/3", 0.5827], ["Bi", "2c", "1/3", "2/3", 0.25]], "relaxed_in": "r²SCAN+rVV10", "starting_structure": "a measured one from the Crystallography Open Database"}, "ground_state": {"method": "r²SCAN+rVV10", "program": "dft", "energy_above_hull_meV_per_atom": 0, "magnetic_order": "none"}, "notes_on_the_results": {"notes": ["By symmetry, the optical modes are A1g + E1g + 3E2g, seen in Raman spectra alone; 2A2u + 2E1u, seen in infrared spectra alone; and 3B1g + B2u + E2u, seen in neither.", "The Born charges, as means over directions and each element's atoms, are 0.85 for K and −2.55 for Bi.", "Spin–orbit coupling more than halves the gap in r²SCAN+rVV10, so these values, which leave it out, may be far off."]}, "run_times": {"this_property": ["r²SCAN+rVV10 finite-difference Γ-point phonons with their ground state (8 atoms, 144 k-points): 47 s on 16 vCPUs (AMD EPYC).", "r²SCAN DFPT permittivity and Born charges with their ground state (8 atoms, 144 k-points, further k-points of its own for the field's response): 30 s on 16 vCPUs (AMD EPYC).", "Together these used 21 vCPU-minutes."]}}